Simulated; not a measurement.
{"formula": "YAs", "space_group": "Fm-3m", "property": "relaxed structure and formation energy", "method": {"name": "r²SCAN", "program": "dft", "known_error": "On compounds other than oxides and halides in our tests, it missed measured formation enthalpies by 0.06 eV per atom and volumes by 1.6% on average. Its competing phases and elements may have used any of our builds. Put on one zero, their energies agreed within 0.13 meV per atom in nine of ten, but about one magnetic run in fifty ended in another state."}, "notes": ["A learned potential took the relaxation's first steps, and DFT finished it. No distortion of lower symmetry was looked for, except any that an order of spins or orbitals brings, so the crystal may be unstable against one.", "The hull is built from a list of measured and predicted phases of these elements, in the same method. Most of those were relaxed by a learned potential and then loosely by DFT, which in a few left the potential's cell as it was.", "In our tests the cohesive energies of 22 transition metals missed by 0.4 eV per atom on average, and a compound carries its elements' errors in proportion.", "The states at the Fermi level are averaged over about 0.1 eV.", "Our list of phases has no other structure of this formula, so none was compared."], "structure": {"cell": {"a": 5.825}, "sites": [["Y", "4a", 0, 0, 0], ["As", "4b", 0.5, 0.5, 0.5]], "relaxed_in": "r²SCAN", "before_relaxation": {"source": "a measured one from the Crystallography Open Database", "space_group": "Fm-3m", "cell": {"a": 5.786}, "sites": [["Y", "4a", 0, 0, 0], ["As", "4b", 0.5, 0.5, 0.5]]}}, "values": {"formation_energy_eV_per_atom": -1.816, "energy_above_hull_meV_per_atom": 0, "cohesive_energy_eV_per_atom": 5.31, "band_gap_eV": 0.0, "states_at_fermi_level_per_eV_per_atom": 0.08, "unenhanced_sommerfeld_coefficient_mJ_per_K2_per_mol_of_atoms": 0.18, "density_g_per_cm3": 5.51, "volume_Å3_per_atom": 24.7, "magnetic_order": "none", "dimensions_of_bonding": 3, "is_polar": false, "nearest_neighbours_Å": {"Y–As": 2.91}, "neighbours": {"Y": "6 As at 2.91 Å [YAs₆ octahedron]", "As": "6 Y at 2.91 Å"}, "lowest_mixture_of_other_formulas": [{"formula": "Y6As5", "space_group": "C2/m", "share_of_atoms": 0.786, "formation_energy_eV_per_atom": -1.631, "structure_is_from": "Alexandria"}, {"formula": "YAs2", "space_group": "P2_1/c", "share_of_atoms": 0.214, "formation_energy_eV_per_atom": -1.13, "structure_is_by_analogy": true}], "energy_above_that_mixture_meV_per_atom": -292}, "measured": ["Measured at an unlisted temperature: a = 5.786 Å (Wyckoff, Crystal Structures, volume 1, 1963; COD 9008767). The relaxed volume is 2.0% larger.", "The measured enthalpy of formation is −1.68 eV per atom, at 298 K, taken here to be of the form with space group Fm-3m (quoted by Stevanović et al., Physical Review B, 2012).", "A measured enthalpy of formation is usually for about 298 K, and from the elements in their standard states. It includes zero-point motion and the heat that the compound and its elements take up from 0 K, which a calculated formation energy leaves out.", "Measured: cohesive energy 1043 kJ/mol, or 5.405 eV per atom (heats of formation).", "Measured: cohesive energy 1043 kJ/mol (heats of formation).", "Measured: density 5.59 g/cm³ (cubic).", "Measured: density 5.59 g/cm³ (298 K).", "Measured: formation enthalpy -324 kJ/mol (298 K, thermochemical tables).", "Measured: formation enthalpy -77.4 kcal/mol (NaCl structure).", "Measured: volume 24.21 Å³/atom (diffraction)."], "notes_on_the_results": {"notes": ["Through its 6 As, Y shares edges with 12 Y, and corners with 6 Y (Y–As–Y 180°).", "The formation energy is relative to hcp Y (ferromagnetic in r²SCAN, unlike the real metal; the moments lower that metal by about 40 meV per Y atom) and black As (not its usual form).", "The relaxed crystal is itself among the listed phases, one from the Materials Project, and the Materials Project or the COD lists a sample in its space group.", "No lower state came from starting with parallel spins.", "It has no gap, as the valence and conduction bands overlap, by at least 0.56 eV."]}, "run_times": {"relaxation_and_ground_state": ["r²SCAN single point, 4 runs (2 atoms): from 3 s (10×10×10 k-mesh, light settings) to 4 s (10×10×10 k-mesh, spin-polarised, light settings) on 4 vCPUs (Intel Xeon), summing to 15 s.", "r²SCAN relaxation (2 atoms, 12×12×12 k-mesh, 4 steps): 4 s on 4 vCPUs (Intel Xeon 6975P-C).", "r²SCAN relaxation (2 atoms, 16×16×16 k-mesh, 3 steps): 4 s on 16 vCPUs (Intel Xeon).", "r²SCAN single point with band energies, 3 runs (2 atoms, 1,024 k-points): from 6 s (bands at 11 k-points) to 14 s (bands at 467 k-points) on 4 vCPUs (Intel Xeon), summing to 27 s.", "Together these used 4.1 vCPU-minutes."]}}